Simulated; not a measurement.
{"formula": "Mn3RhSe6", "space_group": "R3", "property": "electric field gradients and quadrupole couplings", "method": {"name": "r²SCAN", "program": "dft", "known_error": "In our tests on 74 crystals, none a known magnet or with a U, 83 quadrupole couplings lay typically 10% from the measured ones, but small ones can be far off, and in four salts with nearly degenerate d orbitals Fe's Mössbauer splittings were mostly 1.6 to 3 times too large."}, "notes": ["The gradients are for atoms at rest. Vzz is the tensor's principal value of largest size. A coupling is the size of eQVzz/h, for the isotope's tabulated quadrupole moment Q (Stone, IAEA, INDC(NDS)-0833, 2021). A site's number counts its element's sites in the structure's order.", "The gradients are those of the magnetic state, whose order, uneven filling of the orbitals or slight distortion can give a site a gradient or an asymmetry that the structure's symmetry forbids. Where it makes a site's atoms differ, the largest is given. An NQR line leaves out the hyperfine field of that order, which would split it.", "The remaining notes are on the crystal's structure and ground state.", "Without a U, r²SCAN can turn an insulating sulfide or selenide with moments into a metal, as r²SCAN did GaV₄S₈ in our tests, though most such metals had no gap in HSE06 either.", "r²SCAN can give a metal moments that are too large, or that the real one lacks, and can choose the wrong order."], "caution": "Some of these results are doubtful; see the notes after them.", "structure": {"cell": {"a": 6.446, "c": 17.123}, "sites": [["Mn", "3a", 0, 0, 0], ["Mn", "3a", 0, 0, 0.191], ["Mn", "3a", 0, 0, 0.4947], ["Rh", "3a", 0, 0, 0.6854], ["Se", "9b", 0.0074, 0.698, 0.5933], ["Se", "9b", 0.0236, 0.3475, 0.7579]], "relaxed_in": "r²SCAN", "starting_structure": "a calculated one from the Alexandria database"}, "values": {"sites": {"Mn1": {"Vzz_1e21_V_per_m2": 0.19, "asymmetry": 0.0, "Vzz_axis": "along c", "isotope": "55Mn", "quadrupole_coupling_size_MHz": 1.55, "highest_NQR_line_MHz": 0.464}, "Mn2": {"Vzz_1e21_V_per_m2": 0.21, "asymmetry": 0.0, "Vzz_axis": "along c", "isotope": "55Mn", "quadrupole_coupling_size_MHz": 1.69, "highest_NQR_line_MHz": 0.506}, "Mn3": {"Vzz_1e21_V_per_m2": 0.18, "asymmetry": 0.0, "Vzz_axis": "along c", "isotope": "55Mn", "quadrupole_coupling_size_MHz": 1.42, "highest_NQR_line_MHz": 0.427}, "Rh": {"Vzz_1e21_V_per_m2": -0.52, "asymmetry": 0.0}, "Se1": {"Vzz_1e21_V_per_m2": -15.0, "asymmetry": 0.45}, "Se2": {"Vzz_1e21_V_per_m2": -14.2, "asymmetry": 0.41}}}, "ground_state": {"method": "r²SCAN", "program": "dft", "energy_above_hull_meV_per_atom": 69, "magnetic_order": "ferromagnetic"}, "notes_on_the_results": {"notes": ["By Löwdin's projections, Mn1's d orbitals hold 5.37 electrons, and dxy + dx²−y² − (dxz + dyz)/2 − dz² is −0.03, with z along the axis of Vzz; Mn2's d orbitals hold 5.36 electrons, and dxy + dx²−y² − (dxz + dyz)/2 − dz² is −0.01, with z along the axis of Vzz; Mn3's d orbitals hold 5.37 electrons, and dxy + dx²−y² − (dxz + dyz)/2 − dz² is −0.02, with z along the axis of Vzz. These counts move charge from anions to cations, so they compare only between sites with like neighbours, and to about 0.03 electron. A positive imbalance makes Vzz more positive, but uneven p orbitals, which aren't counted, often outweigh it.", "At Rh, Se1 and Se2, a coarser mesh of k-points may change the gradient by up to a quarter, or by 0.04 × 10²¹ V/m² where it is small.", "The remaining notes are on the crystal's structure and ground state.", "The Mn ions lie on a symmetry axis and, by a rough count from the net moment, may have their d level partly filled, and no run started from a Jahn–Teller distortion that alternates from ion to ion. So r²SCAN could have missed a gap that needs such a distortion, or an order of the orbitals or charges."]}, "run_times": {"this_property": ["r²SCAN single point with electric field gradients, 2 runs (10 atoms, spin-polarised): 2.0 min (10×10×10 k-mesh) and 3.7 min (13×13×13 k-mesh) on 16 vCPUs (AMD EPYC).", "r²SCAN single point (10 atoms, 448 k-points, spin-polarised): 63 s on 16 vCPUs (AMD EPYC).", "Together these used 1.8 vCPU-hours."]}}